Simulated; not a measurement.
{"formula": "Fe", "space_group": "Im-3m", "property": "surface energy and work function", "of": {"face": "(2 1 1)", "termination": "Fe, with Fe at 1.17 Å beneath it as cut"}, "method": {"name": "r²SCAN on a slab", "program": "dft", "known_error": "In our r²SCAN tests on four faces of Fe and Ni, work functions were 0.25 to 1.0 eV too low, and Fe's mean surface energy matched measurement; other magnets' are untested."}, "notes": ["The slab was started in the crystal's magnetic order, and no other was tried at the face.", "The surface stress is rough: in our test on one face of a metal, it went from 0.8 to 1.9 N/m with the mesh and the thickness.", "The moments are sizes, for each element's outermost atoms, however deep those lie. Each is within a sphere whose radius is about 0.4 of its atom's shortest bond, so a change in that bond at the face changes the value by that alone.", "The cut breaks 79.5 Fe–Fe (2.48 to 2.87 Å) bonds per nm², for the two new faces together.", "The slab is bare and stoichiometric. A learned potential (PET-OMat) chose its cut and starting positions, from which r²SCAN relaxed it. A reconstruction may have been missed, and no other thickness was tried.", "The remaining notes are on the crystal's structure and ground state.", "r²SCAN can give a metal moments that are too large, or that the real one lacks, and can choose the wrong order."], "values": {"surface_energy_J_per_m2": 2.58, "work_function_eV": 4.03, "tensile_surface_stress_averaged_over_directions_N_per_m": 2.1, "outer_atoms_move_out_from_slab_middle_A": {"Fe": -0.08}, "moment_within_spheres_of_topmost_atoms_μB": {"Fe": 3.03}, "their_moment_within_spheres_in_the_crystal_μB": {"Fe": 2.81}}, "measured": ["The measured work function is 4.5 ± 0.15 eV, at room temperature, by photoelectric yield, on a polycrystalline film (Eastman, Physical Review B, 1970).", "The measured work function is 4.75 eV, on the (100) face, on a single crystal (quoted by Tran et al., arXiv:1902.07811, 2019).", "The measured work function is 5.12 eV, on the (110) face, on a single crystal (quoted by Tran et al., arXiv:1902.07811, 2019).", "The measured work function is 4.81 eV, on the (111) face, on a single crystal (quoted by Tran et al., arXiv:1902.07811, 2019).", "The measured mean surface energy is 2.475 J/m², extrapolated to 0 K, from the liquid's surface tension (quoted by Dannenberg et al., arXiv:0909.0420, 2009).", "A measured value depends on the face, and on how clean and flat the surface was.", "Measured on Fe (bcc, Im-3m): mean surface energy 2.1 J/m².", "Measured on Fe (Im-3m): mean surface energy 1.95 J/m² (in ultra high vacuum or helium).", "Measured on Fe (δ, Im-3m): mean surface energy 2.08 J/m² (polycrystal).", "Measured on Fe (Im-3m): work function 4.81 eV.", "Measured on Fe (bcc, Im-3m): work function 4.6 eV.", "Measured on Fe (Im-3m): work function 4.7 eV (approximate value, photoelectric)."], "structure": {"cell": {"a": 2.866}, "sites": [["Fe", "2a", 0, 0, 0]], "relaxed_in": "r²SCAN", "starting_structure": "a measured one from the Crystallography Open Database", "slab": {"atoms": 13, "thickness_A": 15.2, "surface_cell": {"a": 2.48, "b": 4.05, "gamma": 90.0}}}, "ground_state": {"method": "r²SCAN", "program": "dft", "energy_above_hull_meV_per_atom": 0, "magnetic_order": "ferromagnetic"}, "run_times": {"this_property": ["The learned potential PET-OMat, screening and relaxations of candidate slabs, 3 runs (at most 96 atoms): from 16 s (1 face) to 39 s (7 faces) on 16 vCPUs, summing to 73 s.", "r²SCAN relaxation in a fixed cell, 3 runs (spin-polarised, cell with vacuum, 4 steps): from 66 s (8 atoms, 225 k-points) to 2.0 min (13 atoms, 135 k-points) on 16 vCPUs, summing to 4.9 min.", "r²SCAN single point, 3 runs (spin-polarised, cell with vacuum): from 20 s (11 atoms, 361 k-points) to 91 s (13 atoms, 308 k-points) on 16 vCPUs, summing to 2.7 min.", "r²SCAN single point, 3 runs (1 atom, spin-polarised): from 27 s (15,488 k-points) to 2.0 min (17,248 k-points) on 4 vCPUs, summing to 4.0 min.", "Together these used 2.6 vCPU-hours.", "These runs were for 3 cuts of its faces together."]}}